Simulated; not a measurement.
{"material": "amorphous SiO₂/largely crystalline HfO₂ with an oxide layer of 75% Li and 25% Ba", "family": "dipole layers between amorphous silica and largely crystalline hafnia", "design": {"dopant": "Li", "codopant": "Ba", "share": 25}, "added_cations_1e14_per_cm2": {"Ba": 1.81, "Li": 5.44}, "method": "Learned potentials made this structure. NEP89 quenched the two films, and PET-MAD relaxed them, and then, with every mass set to 25 u, melted the middle of the stack at 5000 K, held it at 3200 K for 4.5 ps, cooled it to 1400 K in 9 ps and then to 100 K, and relaxed it. r²SCAN at 500 eV (PAW, Γ point, dipole correction) then relaxed it for up to 12 steps, towards 0.12 eV/Å. Atoms tagged 0 stayed where the potentials put them, and those tagged 2 moved as one body. The undoped stacks' and crystalline oxides' values were calculated beforehand in the DFT code, with the same PAW files. A threshold shift is the vacuum step of a blank, which is the same stack with a layer of HfO₂, less this stack's.", "check_against_measurements": "This method missed its check: for six elements, differences between mean shifts were 0.32 V off, where 0.25 was allowed and predicting no change gives 0.44. That supports a large change's direction, and not its size. The other quantities are unchecked. No measured shift was compared for Ba. No measured shift was compared for Li.", "limits": "There is no silicon channel, gate metal or fixed charge, and the layer was put at the interface by hand. The potentials have no explicit long-range electrostatics. PET-MAD's energies favour large dipoles more than r²SCAN's do, so it probably exaggerates differences between layers. The slab's free faces can set its gap. The melt's height is fixed by an assumed volume for each oxide, which the added thickness mostly repeats.", "note": "This is one small glass. Its step scatters from glass to glass by 0.6 to 1.2 V, depending on the layer, so only the mean of many is a prediction. A state's shares are as the DFT code divides it among the atoms, and another division would give other shares.", "zero_of_the_shifts": "The blank only adds HfO₂ to HfO₂, which should shift nothing, yet its vacuum step lies 0.26 ± 0.05 V from that of the stack with no layer, for an unknown cause. So the zero of these shifts is unsure by about that much, and those from the blank were mostly more negative than the measured ones.", "threshold_shift_of_all_cells_V": {"mean": -1.077, "standard_error": 0.077, "cells": 126, "mean_from_the_stack_with_no_layer": -0.805}, "r2SCAN": {"vacuum_step_hafnia_less_silica_eV": -0.663, "slab_gap_eV": 4.151, "highest_filled_state_shares": {"O": 0.93, "Si": 0.04, "Hf": 0.0, "Li": 0.0, "Ba": 0.02}, "lowest_empty_state_shares": {"O": 0.4, "Si": 0.0, "Hf": 0.6, "Li": 0.0, "Ba": 0.0}, "threshold_shift_V": -0.363, "largest_force_left_eV_per_angstrom": 0.293, "dopants": {"Ba": {"effective_coordination_number": 4.91, "oxygen_bond_angstrom": 2.596, "share_of_its_oxygens_on_Si": 0.45, "share_of_its_oxygens_on_Hf": 0.73}, "Li": {"effective_coordination_number": 2.92, "oxygen_bond_angstrom": 1.959, "share_of_its_oxygens_on_Si": 0.87, "share_of_its_oxygens_on_Hf": 0.27}}, "Si_O_Si_bridges": 42, "oxygens_on_one_Si": 12, "O_O_bonds": 0}, "structure_from_the_learned_potentials": {"cell_angstrom": [10.5, 10.5, 28.0], "elements": "O Si O Si O O O O O O Si O Si O O O O Si O Si O O O Si O O Si O O O O Si Si Si O O Si O Si O O O O O O O Si Si Si O Si O Si Si O Si O O O O Si O Si Si O O O O O O Si O O Hf O O O O O O O Hf O O Hf O O Hf Hf Hf Hf O O O O O Hf O O O O O Hf O Hf Hf Hf O Hf O Hf Hf O O O Hf O Hf Hf O O O O Hf O O O O O O Hf O O Hf O O Hf O O Hf Hf O O O O Li Li O Ba Li O Li O Li Li O Ba", "tags": "1000110001011011010110111001100111110001110011100010011110000100000001001121121222111222111222112121122121211221121121122122122221122211211222111111111111111", "positions_angstrom": [[1.531, 3.81, 9.878], [8.499, 0.38, 6.557], [6.005, 5.307, 8.149], [9.253, 5.872, 7.092], [5.267, 0.006, 13.977], [6.511, 3.368, 10.328], [2.183, 1.842, 8.338], [8.112, 10.235, 8.0], [0.698, 2.908, 6.417], [6.095, 9.088, 9.479], [9.8, 2.844, 7.264], [9.83, 6.43, 10.979], [1.079, 2.313, 9.465], [5.594, 0.103, 7.531], [3.136, 3.887, 12.028], [6.687, 1.583, 12.316], [1.512, 9.627, 8.006], [6.361, 8.267, 10.845], [10.091, 1.973, 8.601], [8.967, 7.381, 9.944], [4.202, 4.25, 9.564], [7.318, 10.379, 5.545], [7.012, 0.999, 9.791], [2.948, 4.476, 10.592], [6.761, 9.376, 12.017], [7.854, 5.862, 6.26], [1.434, 7.113, 6.243], [0.801, 9.615, 12.207], [2.879, 8.584, 9.952], [1.994, 0.681, 5.977], [9.397, 4.352, 7.631], [1.52, 8.548, 13.215], [0.343, 0.682, 12.063], [9.901, 4.286, 14.616], [0.838, 7.113, 13.088], [4.998, 7.501, 11.231], [5.011, 2.874, 6.342], [5.503, 6.865, 6.042], [4.252, 7.87, 6.05], [7.424, 7.12, 10.506], [3.017, 8.267, 12.543], [9.332, 0.869, 11.627], [9.069, 6.907, 8.355], [4.816, 9.271, 5.334], [9.266, 8.917, 10.148], [2.752, 6.126, 10.707], [6.03, 1.833, 10.814], [2.5, 8.381, 8.398], [2.096, 2.129, 6.733], [8.59, 2.023, 6.535], [3.394, 7.53, 11.12], [5.71, 4.23, 5.761], [5.738, 3.947, 9.025], [9.837, 6.675, 12.606], [8.822, 7.776, 13.131], [6.599, 0.114, 13.106], [9.657, 5.239, 13.353], [1.685, 7.072, 7.862], [0.053, 6.23, 6.124], [9.991, 10.393, 6.251], [1.025, 9.971, 6.476], [4.544, 1.357, 10.765], [6.66, 10.376, 8.712], [6.28, 5.552, 6.548], [3.852, 8.416, 7.516], [5.303, 1.534, 5.46], [3.381, 3.003, 6.308], [5.571, 2.79, 7.887], [1.128, 8.597, 5.648], [0.568, 1.262, 13.57], [5.718, 0.02, 5.907], [2.946, 6.941, 5.557], [2.544, 2.83, 17.45], [9.42, 1.16, 14.958], [6.434, 9.198, 20.846], [8.48, 1.891, 16.578], [8.151, 7.705, 18.344], [6.432, 3.952, 20.848], [9.405, 4.891, 16.073], [8.185, 3.626, 22.659], [8.184, 8.877, 22.659], [4.682, 5.066, 21.141], [10.434, 7.643, 16.67], [1.143, 0.429, 18.887], [9.75, 1.195, 18.37], [9.933, 9.2, 20.843], [1.191, 1.183, 22.606], [8.183, 10.314, 21.133], [1.221, 4.236, 17.053], [3.051, 1.214, 18.512], [8.29, 3.89, 17.526], [9.936, 1.225, 20.652], [4.685, 1.183, 22.606], [2.93, 3.953, 20.848], [6.146, 10.499, 16.894], [9.041, 2.97, 14.18], [4.684, 10.313, 21.134], [1.287, 8.119, 18.734], [1.181, 3.623, 22.666], [1.249, 1.302, 10.76], [6.484, 4.807, 17.211], [6.433, 6.476, 20.656], [2.933, 7.729, 22.238], [8.412, 5.303, 18.953], [2.932, 2.476, 22.233], [4.564, 3.935, 17.201], [9.934, 2.479, 22.234], [3.09, 10.45, 16.976], [1.376, 9.082, 16.794], [1.179, 8.876, 22.66], [1.183, 5.064, 21.141], [10.009, 7.048, 18.582], [7.925, 2.519, 18.901], [2.936, 1.23, 20.646], [8.236, 10.479, 18.994], [2.98, 6.69, 18.51], [4.679, 3.624, 22.662], [6.437, 6.576, 18.45], [4.742, 9.09, 17.394], [9.936, 3.948, 20.847], [8.176, 1.186, 22.603], [1.069, 5.495, 18.748], [1.189, 6.436, 22.61], [1.182, 10.316, 21.133], [5.952, 7.591, 16.739], [2.938, 6.479, 20.654], [2.932, 9.204, 20.851], [9.933, 6.475, 20.656], [8.185, 6.435, 22.612], [3.094, 7.938, 16.876], [6.521, 1.092, 18.545], [6.431, 1.226, 20.647], [4.684, 8.873, 22.659], [6.434, 7.727, 22.238], [4.895, 2.396, 18.45], [10.332, 3.11, 17.982], [9.934, 7.732, 22.235], [4.612, 5.297, 18.988], [4.729, 7.811, 18.939], [6.431, 2.478, 22.231], [8.185, 5.065, 21.139], [4.683, 6.433, 22.616], [1.808, 9.103, 14.693], [4.704, 10.456, 19.05], [10.362, 0.123, 16.506], [8.47, 2.442, 12.35], [8.894, 9.305, 11.965], [7.941, 0.111, 14.098], [3.132, 2.352, 13.806], [3.157, 0.553, 9.98], [2.994, 5.297, 16.941], [9.111, 0.227, 9.79], [0.928, 3.872, 15.054], [3.972, 9.179, 13.974], [5.637, 1.186, 15.52], [4.86, 2.91, 15.609], [8.133, 8.197, 15.591]]}, "structure_after_r2SCAN": {"cell_angstrom": [10.5, 10.5, 28.0], "elements": "O Si O Si O O O O O O Si O Si O O O O Si O Si O O O Si O O Si O O O O Si Si Si O O Si O Si O O O O O O O Si Si Si O Si O Si Si O Si O O O O Si O Si Si O O O O O O Si O O Hf O O O O O O O Hf O O Hf O O Hf Hf Hf Hf O O O O O Hf O O O O O Hf O Hf Hf Hf O Hf O Hf Hf O O O Hf O Hf Hf O O O O Hf O O O O O O Hf O O Hf O O Hf O O Hf Hf O O O O Li Li O Ba Li O Li O Li Li O Ba", "tags": "1000110001011011010110111001100111110001110011100010011110000100000001001121121222111222111222112121122121211221121121122122122221122211211222111111111111111", "positions_angstrom": [[1.51, 3.827, 9.826], [8.499, 0.38, 6.557], [6.005, 5.307, 8.149], [9.253, 5.872, 7.092], [5.343, -0.274, 13.796], [6.482, 3.371, 10.343], [2.183, 1.842, 8.338], [8.112, 10.235, 8.0], [0.698, 2.908, 6.417], [6.142, 9.028, 9.396], [9.8, 2.844, 7.264], [9.847, 6.258, 10.915], [1.071, 2.321, 9.452], [5.594, 0.103, 7.531], [3.132, 3.935, 11.958], [6.686, 1.513, 12.292], [1.512, 9.627, 8.006], [6.405, 8.189, 10.752], [10.091, 1.973, 8.601], [9.004, 7.294, 9.946], [4.18, 4.242, 9.498], [7.318, 10.379, 5.545], [6.961, 1.005, 9.774], [2.933, 4.499, 10.522], [6.871, 9.308, 11.859], [7.854, 5.862, 6.26], [1.434, 7.113, 6.243], [0.82, 9.585, 12.133], [2.919, 8.612, 9.927], [1.994, 0.681, 5.977], [9.397, 4.352, 7.631], [1.55, 8.462, 13.076], [0.318, 0.637, 11.947], [10.158, 4.235, 14.603], [0.901, 7.012, 12.927], [5.038, 7.434, 11.132], [5.011, 2.874, 6.342], [5.503, 6.865, 6.042], [4.252, 7.87, 6.05], [7.453, 7.026, 10.446], [3.063, 8.236, 12.459], [9.348, 0.86, 11.418], [9.069, 6.907, 8.355], [4.816, 9.271, 5.334], [9.348, 8.816, 10.157], [2.752, 6.148, 10.589], [6.021, 1.833, 10.817], [2.5, 8.381, 8.398], [2.096, 2.129, 6.733], [8.59, 2.023, 6.535], [3.442, 7.514, 11.048], [5.71, 4.23, 5.761], [5.738, 3.947, 9.025], [9.89, 6.55, 12.528], [8.882, 7.665, 13.007], [6.69, -0.017, 12.999], [9.683, 5.153, 13.382], [1.685, 7.072, 7.862], [0.053, 6.23, 6.124], [9.991, 10.393, 6.251], [1.025, 9.971, 6.476], [4.513, 1.392, 10.79], [6.66, 10.376, 8.712], [6.28, 5.552, 6.548], [3.852, 8.416, 7.516], [5.303, 1.534, 5.46], [3.381, 3.003, 6.308], [5.571, 2.79, 7.887], [1.128, 8.597, 5.648], [0.461, 1.252, 13.446], [5.718, 0.02, 5.907], [2.946, 6.941, 5.557], [2.844, 2.231, 17.186], [9.517, 0.97, 14.952], [6.78, 8.457, 20.375], [7.976, 1.32, 16.26], [8.417, 6.996, 17.984], [6.778, 3.21, 20.376], [9.961, 4.731, 16.222], [8.531, 2.884, 22.187], [8.53, 8.136, 22.188], [5.028, 4.325, 20.67], [10.621, 7.318, 16.324], [1.522, -0.396, 18.325], [10.078, 0.555, 18.087], [10.279, 8.458, 20.372], [1.537, 0.442, 22.135], [8.529, 9.573, 20.662], [1.567, 3.607, 16.66], [3.49, 0.567, 18.054], [8.546, 3.216, 16.999], [10.282, 0.484, 20.18], [5.031, 0.442, 22.134], [3.276, 3.212, 20.377], [6.455, 9.734, 16.467], [9.082, 2.993, 14.61], [5.031, 9.572, 20.662], [1.541, 7.257, 18.359], [1.527, 2.882, 22.195], [1.304, 1.303, 10.731], [6.774, 4.155, 16.7], [6.78, 5.735, 20.185], [3.279, 6.988, 21.766], [8.638, 4.562, 18.522], [3.279, 1.735, 21.762], [4.852, 3.354, 16.722], [10.28, 1.738, 21.763], [3.569, 9.94, 16.446], [1.575, 8.597, 16.631], [1.525, 8.135, 22.189], [1.529, 4.323, 20.669], [10.212, 6.199, 17.996], [8.498, 1.883, 18.542], [3.282, 0.488, 20.174], [8.588, 9.789, 18.5], [3.248, 6.053, 18.097], [5.025, 2.882, 22.19], [6.724, 5.86, 18.012], [5.036, 8.392, 16.996], [10.282, 3.207, 20.376], [8.522, 0.445, 22.132], [1.371, 4.64, 18.374], [1.536, 5.695, 22.138], [1.528, 9.574, 20.661], [6.224, 6.899, 16.336], [3.284, 5.738, 20.182], [3.278, 8.463, 20.38], [10.279, 5.734, 20.185], [8.531, 5.694, 22.14], [3.282, 7.425, 16.522], [6.934, 0.46, 18.002], [6.778, 0.485, 20.176], [5.031, 8.132, 22.188], [6.78, 6.986, 21.767], [5.284, 1.694, 17.824], [10.502, 2.17, 16.816], [10.28, 6.99, 21.764], [4.943, 4.578, 18.541], [5.002, 7.102, 18.533], [6.777, 1.737, 21.76], [8.531, 4.324, 20.667], [5.03, 5.692, 22.144], [1.842, 8.966, 14.561], [5.07, 9.779, 18.599], [10.309, -0.393, 16.212], [8.471, 2.31, 12.431], [8.915, 9.222, 11.953], [8.128, -0.001, 13.824], [3.28, 2.005, 13.276], [3.193, 0.595, 9.837], [3.278, 4.716, 16.497], [9.179, 0.09, 9.693], [1.198, 3.769, 14.662], [3.851, 9.138, 14.138], [5.474, 0.636, 15.423], [4.918, 2.417, 15.083], [8.317, 8.093, 15.464]]}, "run_times": ["melt and quench of 2 cells with the learned potential PET-MAD, 64 runs (157 atoms): 1,957 to 4,808 s each on 4 vCPUs (AMD EPYC, Intel Xeon).", "r²SCAN relaxation, 126 runs (157 atoms): 85 to 944 s each on 16 vCPUs (AMD EPYC, Intel Xeon).", "HSE06 single point, 4 runs (157 atoms): 383 to 562 s each on 16 vCPUs (AMD EPYC)."]}